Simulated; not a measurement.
{"formula": "Sr2Cu4InGe3", "space_group": "P-4m2", "property": "plasma frequency and Fermi velocity", "method": {"name": "r²SCAN", "program": "The DFT code and BoltzTraP2 26.3.1", "known_error": "In our tests on 28 metals, its plasma frequencies missed the measured ones by 13% in the median and were mostly too high, most of all in the magnets Fe and FeSn, at 1.7 and 2.6 times the measured."}, "notes": ["BoltzTraP2 interpolated the bands from 276 irreducible k-points. The sums over the Fermi surface are at 300 K, without spin–orbit coupling. The plasma frequency is Drude's, unscreened. All electrons are taken to have one mean free path λ, which isn't calculated. Correlations that make electrons heavier are left out."], "values": {"plasma_frequency_eV": 5.22, "rms_fermi_velocity_1e5_m_per_s": 7.04, "resistivity_times_mean_free_path_1e-16_ohm_m2": 13.2, "lowest_plasma_frequency_eV": 4.46, "highest_plasma_frequency_eV": 5.56, "resistivity_times_mean_free_path_along_best_axis_1e-16_ohm_m2": 11.6, "resistivity_times_mean_free_path_along_worst_axis_1e-16_ohm_m2": 18.1}, "structure": {"cell": {"a": 4.288, "c": 10.435}, "sites": [["Sr", "2g", 0, 0.5, 0.2365], ["Cu", "1a", 0, 0, 0], ["Cu", "1b", 0.5, 0.5, 0], ["Cu", "2g", 0, 0.5, 0.6438], ["In", "1c", 0.5, 0.5, 0.5], ["Ge", "1d", 0, 0, 0.5], ["Ge", "2g", 0, 0.5, 0.8794]], "relaxed_in": "r²SCAN", "starting_structure": "a calculated one from the Alexandria database"}, "ground_state": {"method": "r²SCAN", "program": "dft", "energy_above_hull_meV_per_atom": 50, "magnetic_order": "none"}, "notes_on_the_results": {"notes": ["The plasma frequency is 5.56 eV in the ab plane and 4.46 along c, with a root mean square of 5.22. On their own k-mesh, these sums have 0.40 states per eV and atom at the Fermi level.", "The resistivity times λ is 11.6 × 10⁻¹⁶ Ω m² in the ab plane and 18.1 along c, with a harmonic mean of 13.2."]}, "run_times": {"this_property": ["r²SCAN single point with band energies (10 atoms, 256 k-points, bands at 50 k-points): 23 s on 4 vCPUs (AMD EPYC).", "r²SCAN single point with band energies, 4 runs (10 atoms, 256 k-points): from 13 s (bands at 126 k-points) to 34 s (bands at 320 k-points) on 16 vCPUs (AMD EPYC), summing to 89 s.", "BoltzTraP2, band interpolation and Boltzmann transport, 3 runs (10 atoms, 6 bands): from 5 s (50 irreducible k-points) to 6 s (126 irreducible k-points) on 4 vCPUs (AMD EPYC), summing to 16 s.", "Together these used 26 vCPU-minutes."]}}